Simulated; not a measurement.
{"formula": "AgBSe2", "space_group": "I-42d", "property": "point defect", "of": {"defect": "interstitial H"}, "method": {"name": "DD-RSH-CAM supercell at one k-point, with the atoms held where r²SCAN left them after a search in PBEsol, and corrected for its size", "program": "VASP 6.6.1, with our DFT code for the band gap and the permittivities, and pydefect 0.10.1 for the correction", "known_error": "Hydrogen's levels were 0.13 eV from measured ones on average in eight semiconductors."}, "notes": ["Charges from +1 to −1 were calculated, in a supercell of 48 atoms whose images lie 10.2 Å apart. There, at one mean-value k-point, away from Γ, VASP relaxed eleven defect structures with PBEsol, and then, with r²SCAN, the best at each charge that the defect held. A relaxation stops, often at its first step in the second functional, once it is predicted to gain under 4 meV more in the first or 8 meV in the second, and that gain is counted. One that runs out of steps may have up to 50 meV left. The size correction (after Kumagai and Oba) uses a static permittivity of 9.3 to 10.8 by axis.", "Only its likeliest places were calculated, so a lower one may have been missed. Only the nearest neighbours are listed, so longer bonds may be left out.", "The remaining notes are on the crystal's structure and ground state.", "r²SCAN puts Cu's and Ag's filled d levels too high, so such a compound's gap is typically 0.6 to 1.1 eV too narrow, and can close."], "values": {"host_band_gap_eV": 2.83, "stable_charges": [1, -1], "transition_levels": [{"charges": "+1/-1", "above_valence_band_eV": 0.96, "below_conduction_band_eV": 1.87}]}, "structure": {"cell": {"a": 5.79, "c": 9.119}, "sites": [["Ag", "4a", 0, 0, 0], ["B", "4b", 0, 0, 0.5], ["Se", "8d", 0.3302, 0.25, 0.125]], "relaxed_in": "r²SCAN", "starting_structure": "a calculated one from the Alexandria database"}, "ground_state": {"method": "r²SCAN", "program": "our DFT code", "energy_above_hull_meV_per_atom": 54, "magnetic_order": "none"}, "notes_on_the_results": {"notes": ["VASP then ran DD-RSH-CAM on three of the defect's structures and on the perfect cell, with the atoms held. Those are the states that were stable in r²SCAN or might become so, and the hybrid hasn't tested any other charge. The valence-band top is the perfect cell's highest level, moved by r²SCAN's step from its k-point to the true top, and the gap of 2.8 eV is DD-RSH-CAM's by our DFT code. DD-RSH-CAM's share of exact exchange falls from 100% at short range to 12% at long range, which is the inverse of the crystal's electronic permittivity, and is half way between at 0.4 Å.", "As the Fermi level rises through the gap, the defect's charge goes from +1 to −1. (+1/−1) lies 0.96 eV above the valence-band top and 1.87 eV below the conduction-band bottom. It takes more than one electron at once (negative U), and there the charge 0 lies 0.33 eV higher.", "Counting from the valence-band top, the study from r²SCAN's energies, in HSE06's gap of 2.6 eV, has (+1/−1) at 0.67 eV. That puts (+1/−1) 1.95 eV below HSE06's conduction-band bottom.", "At a charge of +1, it has 1 Se at 1.53 Å, and one Ag atom has moved 0.7 Å away from it. At a charge of −1, it has 1 B at 1.17 Å, and one B atom has moved 1.2 Å towards it."]}, "run_times": {"this_property": ["Our DFT code, r²SCAN DFPT permittivity and Born charges with their ground state (8 atoms, 5×5×5 k-mesh, further k-points of its own for the field's response): 13 s on 16 vCPUs (AMD EPYC).", "Our DFT code, RPA@r²SCAN dielectric matrix at one q-point with its ground state (8 atoms, 4 k-points, 638 empty bands, 150 eV screening cutoff): 14 s on 16 vCPUs (Intel Xeon).", "Our DFT code, DD-RSH-CAM single point (8 atoms, 75 k-points): 36 s on 16 vCPUs (Intel Xeon).", "Our DFT code, DD-RSH-CAM's screened stand-in single point with band energies (8 atoms, 75 k-points, bands at 5 k-points): 70 s on 16 vCPUs (Intel Xeon).", "Our DFT code, r²SCAN single point (8 atoms, 75 k-points): 8 s on 4 vCPUs (Intel Xeon Platinum 8488C).", "Our DFT code, HSE06 single point with band energies (8 atoms, 75 k-points, bands at 5 k-points): 72 s on 16 vCPUs (Intel Xeon).", "Our DFT code, r²SCAN single point with band energies (8 atoms, 5×5×5 k-mesh, bands at 4 k-points): 7 s on 4 vCPUs (Intel Xeon).", "Our DFT code, r²SCAN DFPT Γ-point phonons, permittivity and Born charges with their ground state (8 atoms, 5×5×5 k-mesh, further k-points of its own for the field's response): 32 s on 16 vCPUs (AMD EPYC).", "pydefect, finite-size charge corrections, 13 runs: 2 to 3 s each on 4 vCPUs (AMD EPYC), summing to 33 s.", "Its runs, timed or not, include those on the perfect crystal, and the semilocal search for the defect's structures."]}}